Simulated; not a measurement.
{"material": "amorphous SiO₂/largely crystalline HfO₂ with an oxide layer of 75% La and 25% Sn", "family": "dipole layers between amorphous silica and largely crystalline hafnia", "design": {"dopant": "Sn", "codopant": "La", "share": 75}, "added_cations_1e14_per_cm2": {"La": 5.44, "Sn": 1.81}, "method": "Learned potentials made this structure. NEP89 quenched the two films, and PET-MAD relaxed them, and then, with every mass set to 25 u, melted the middle of the stack at 5000 K, held it at 3200 K for 4.5 ps, cooled it to 1400 K in 9 ps and then to 100 K, and relaxed it. r²SCAN at 500 eV (PAW, Γ point, dipole correction) then relaxed it for up to 12 steps, towards 0.12 eV/Å. Atoms tagged 0 stayed where the potentials put them, and those tagged 2 moved as one body. The undoped stacks' and crystalline oxides' values were calculated beforehand in the DFT code, with the same PAW files. A threshold shift is the vacuum step of a blank, which is the same stack with a layer of HfO₂, less this stack's.", "check_against_measurements": "This method missed its check: for six elements, differences between mean shifts were 0.32 V off, where 0.25 was allowed and predicting no change gives 0.44. That supports a large change's direction, and not its size. The other quantities are unchecked. No measured shift was compared for Sn.", "limits": "There is no silicon channel, gate metal or fixed charge, and the layer was put at the interface by hand. The potentials have no explicit long-range electrostatics. PET-MAD's energies favour large dipoles more than r²SCAN's do, so it probably exaggerates differences between layers. The slab's free faces can set its gap. The melt's height is fixed by an assumed volume for each oxide, which the added thickness mostly repeats.", "note": "This is one small glass. Its step scatters from glass to glass by 0.6 to 1.2 V, depending on the layer, so only the mean of many is a prediction. A state's shares are as the DFT code divides it among the atoms, and another division would give other shares.", "zero_of_the_shifts": "The blank only adds HfO₂ to HfO₂, which should shift nothing, yet its vacuum step lies 0.26 ± 0.05 V from that of the stack with no layer, for an unknown cause. So the zero of these shifts is unsure by about that much, and those from the blank were mostly more negative than the measured ones.", "threshold_shift_of_all_cells_V": {"mean": -0.511, "standard_error": 0.065, "cells": 123, "mean_from_the_stack_with_no_layer": -0.237}, "r2SCAN": {"vacuum_step_hafnia_less_silica_eV": -1.718, "slab_gap_eV": 2.822, "highest_filled_state_shares": {"Si": 0.03, "O": 0.95, "Hf": 0.0, "Sn": 0.0, "La": 0.02}, "lowest_empty_state_shares": {"Si": 0.01, "O": 0.53, "Hf": 0.04, "Sn": 0.37, "La": 0.04}, "threshold_shift_V": 0.102, "largest_force_left_eV_per_angstrom": 0.803, "dopants": {"La": {"effective_coordination_number": 5.05, "oxygen_bond_angstrom": 2.41, "share_of_its_oxygens_on_Si": 0.35, "share_of_its_oxygens_on_Hf": 0.65}, "Sn": {"effective_coordination_number": 4.8, "oxygen_bond_angstrom": 2.013, "share_of_its_oxygens_on_Si": 0.5, "share_of_its_oxygens_on_Hf": 0.5}}, "Si_O_Si_bridges": 43, "oxygens_on_one_Si": 10, "O_O_bonds": 0}, "structure_from_the_learned_potentials": {"cell_angstrom": [10.5, 10.5, 29.0], "elements": "Si O Si O O O O O O Si O O O O Si Si O Si O Si O O O O Si O Si Si O O Si O O Si Si Si O O O Si O Si O O O Si Si Si Si O O O O O O O O O O O Si Si O O Si O O Si O O O O Hf O O O O O O O O O O O Hf Hf Hf O Hf O O O O O Hf Hf O O Hf O Hf O O O Hf O O O O Hf Hf O O Hf O O O O Hf Hf O O Hf Hf O O Hf O O Hf O O O Hf Hf O O O Hf O Hf O Hf O O Sn La La O La O O O O O O O O O O Sn La La O La", "tags": "111010101100101011100001100001100000100110101101111001101110001000011100111121222112111212221112212122221211222122212111211211122111122112212222111111111111111111111", "positions_angstrom": [[6.141, 9.883, 10.558], [0.14, 0.661, 10.061], [2.454, 8.448, 11.297], [9.895, 1.526, 5.963], [6.3, 2.587, 12.022], [2.95, 8.216, 5.241], [6.408, 9.702, 12.122], [3.954, 6.67, 8.666], [8.871, 2.756, 12.346], [9.4, 1.628, 13.394], [7.539, 0.433, 5.195], [5.524, 9.154, 5.166], [3.675, 7.928, 12.211], [8.316, 4.594, 7.607], [3.734, 6.915, 13.484], [4.426, 3.384, 8.489], [3.86, 2.144, 12.448], [7.238, 4.504, 8.785], [1.758, 2.604, 10.353], [0.412, 2.685, 6.506], [1.203, 8.597, 7.152], [1.874, 0.763, 8.131], [1.94, 2.366, 6.09], [7.315, 5.889, 9.647], [8.114, 6.097, 11.056], [10.326, 4.081, 5.941], [7.068, 9.426, 5.636], [8.041, 10.284, 8.236], [0.317, 2.795, 8.135], [5.481, 8.62, 9.789], [0.372, 0.013, 11.525], [9.375, 7.399, 7.187], [2.1, 6.208, 6.735], [9.219, 7.242, 5.569], [4.06, 9.236, 5.896], [2.875, 1.327, 6.941], [8.304, 0.484, 13.688], [3.12, 4.274, 8.161], [8.546, 5.795, 5.244], [7.624, 3.346, 11.507], [7.861, 7.455, 11.768], [1.636, 7.568, 5.963], [5.268, 6.685, 13.947], [5.764, 4.244, 8.136], [7.689, 3.352, 9.893], [4.92, 2.066, 11.258], [8.265, 1.59, 6.072], [4.192, 8.252, 8.901], [0.444, 6.696, 10.236], [4.559, 3.134, 10.088], [7.55, 10.191, 9.764], [0.289, 7.352, 5.036], [3.415, 0.221, 5.897], [9.721, 5.795, 10.803], [2.896, 8.71, 9.769], [9.588, 9.929, 7.9], [7.542, 4.889, 12.048], [5.145, 0.669, 10.474], [9.785, 9.433, 11.948], [7.849, 1.303, 7.65], [10.303, 8.498, 7.95], [2.657, 5.803, 8.21], [1.427, 5.863, 9.272], [7.112, 9.356, 7.268], [8.732, 4.411, 6.063], [4.313, 8.902, 7.447], [8.168, 8.371, 5.035], [1.044, 1.751, 9.194], [1.837, 9.859, 11.785], [10.399, 8.009, 9.473], [4.19, 2.051, 7.586], [7.878, 3.098, 5.57], [7.601, 9.728, 18.928], [2.407, 9.13, 17.106], [7.154, 3.124, 16.1], [9.117, 5.799, 17.876], [0.738, 4.247, 23.964], [4.356, 4.915, 16.158], [4.239, 4.247, 23.964], [0.739, 9.496, 23.965], [9.491, 1.838, 21.955], [4.276, 1.147, 20.07], [7.974, 3.17, 19.721], [7.739, 9.495, 23.964], [8.934, 7.212, 16.209], [4.4, 4.987, 18.179], [6.162, 7.103, 19.85], [4.24, 9.496, 23.964], [2.317, 7.116, 19.711], [5.99, 9.813, 22.145], [5.988, 1.84, 21.955], [9.49, 9.812, 22.144], [9.394, 0.138, 18.559], [8.054, 8.33, 14.683], [9.553, 1.913, 19.687], [2.489, 8.345, 23.535], [4.236, 7.056, 23.902], [1.73, 3.295, 15.149], [9.49, 3.096, 23.537], [1.876, 1.267, 17.896], [4.24, 5.681, 22.434], [7.742, 4.246, 23.965], [7.742, 7.054, 23.905], [4.241, 1.806, 23.912], [1.002, 1.639, 15.983], [2.489, 4.565, 22.146], [4.249, 6.177, 20.157], [6.484, 0.92, 18.23], [9.49, 4.56, 22.142], [5.99, 3.095, 23.538], [9.49, 8.345, 23.536], [7.686, 0.688, 20.405], [0.74, 7.054, 23.909], [4.241, 0.434, 22.439], [2.484, 7.091, 21.951], [0.568, 3.142, 19.9], [0.74, 1.805, 23.91], [2.713, 6.228, 17.951], [7.904, 4.036, 17.78], [0.879, 9.834, 18.477], [2.491, 1.843, 21.957], [2.564, 9.036, 19.525], [9.452, 6.691, 19.754], [2.49, 3.097, 23.539], [0.792, 0.538, 20.246], [0.742, 5.957, 20.347], [2.253, 2.18, 19.824], [5.991, 4.563, 22.147], [5.99, 7.089, 21.953], [6.168, 2.104, 19.829], [7.676, 5.756, 20.304], [0.059, 10.18, 16.387], [9.327, 2.613, 17.643], [7.741, 0.431, 22.437], [0.739, 5.682, 22.435], [5.981, 6.317, 18.036], [0.211, 7.978, 18.81], [7.74, 1.804, 23.907], [0.741, 0.433, 22.438], [9.782, 2.115, 14.878], [7.742, 5.68, 22.435], [9.493, 7.088, 21.953], [5.99, 8.346, 23.535], [2.491, 9.817, 22.147], [7.548, 5.864, 15.714], [8.093, 9.068, 12.874], [7.887, 0.851, 16.142], [4.211, 10.401, 17.916], [3.017, 7.723, 14.757], [2.08, 5.484, 15.761], [0.336, 7.355, 15.473], [3.264, 3.584, 18.968], [7.978, 8.582, 17.259], [1.342, 7.264, 11.457], [0.31, 1.232, 12.647], [5.683, 8.871, 18.99], [5.727, 10.031, 16.088], [8.014, 8.191, 20.059], [5.923, 3.645, 18.514], [2.968, 5.472, 13.397], [1.513, 9.05, 15.383], [5.782, 7.86, 15.991], [6.072, 4.496, 14.589], [2.028, 0.415, 14.826], [2.01, 3.256, 12.49]]}, "structure_after_r2SCAN": {"cell_angstrom": [10.5, 10.5, 29.0], "elements": "Si O Si O O O O O O Si O O O O Si Si O Si O Si O O O O Si O Si Si O O Si O O Si Si Si O O O Si O Si O O O Si Si Si Si O O O O O O O O O O O Si Si O O Si O O Si O O O O Hf O O O O O O O O O O O Hf Hf Hf O Hf O O O O O Hf Hf O O Hf O Hf O O O Hf O O O O Hf Hf O O Hf O O O O Hf Hf O O Hf Hf O O Hf O O Hf O O O Hf Hf O O O Hf O Hf O Hf O O Sn La La O La O O O O O O O O O O Sn La La O La", "tags": "111010101100101011100001100001100000100110101101111001101110001000011100111121222112111212221112212122221211222122212111211211122111122112212222111111111111111111111", "positions_angstrom": [[6.116, 9.864, 10.504], [0.069, 0.643, 9.979], [2.45, 8.481, 11.214], [9.895, 1.526, 5.963], [6.383, 2.471, 11.906], [2.95, 8.216, 5.241], [6.363, 9.719, 12.077], [3.954, 6.67, 8.666], [8.969, 2.768, 12.085], [9.383, 1.711, 13.232], [7.539, 0.433, 5.195], [5.524, 9.154, 5.166], [3.757, 8.098, 12.065], [8.316, 4.594, 7.607], [3.89, 7.287, 13.457], [4.426, 3.384, 8.489], [4.007, 1.99, 12.462], [7.225, 4.548, 8.76], [1.757, 2.494, 10.442], [0.412, 2.685, 6.506], [1.203, 8.597, 7.152], [1.874, 0.763, 8.131], [1.94, 2.366, 6.09], [7.304, 5.928, 9.634], [8.09, 6.103, 11.051], [10.326, 4.081, 5.941], [7.068, 9.426, 5.636], [8.041, 10.284, 8.236], [0.317, 2.795, 8.135], [5.484, 8.575, 9.768], [0.296, -0.052, 11.407], [9.375, 7.399, 7.187], [2.1, 6.208, 6.735], [9.219, 7.242, 5.569], [4.06, 9.236, 5.896], [2.875, 1.327, 6.941], [8.281, 0.589, 13.546], [3.12, 4.274, 8.161], [8.546, 5.795, 5.244], [7.634, 3.324, 11.4], [7.778, 7.386, 11.889], [1.636, 7.568, 5.963], [5.455, 7.187, 13.898], [5.764, 4.244, 8.136], [7.687, 3.378, 9.805], [4.966, 2.008, 11.196], [8.265, 1.59, 6.072], [4.185, 8.247, 8.886], [0.452, 6.695, 10.232], [4.572, 3.118, 10.082], [7.553, 10.162, 9.764], [0.289, 7.352, 5.036], [3.415, 0.221, 5.897], [9.699, 5.848, 10.813], [2.864, 8.743, 9.685], [9.588, 9.929, 7.9], [7.507, 4.851, 12.002], [5.123, 0.634, 10.353], [9.734, 9.337, 11.815], [7.849, 1.303, 7.65], [10.303, 8.498, 7.95], [2.657, 5.803, 8.21], [1.406, 5.86, 9.245], [7.112, 9.356, 7.268], [8.732, 4.411, 6.063], [4.313, 8.902, 7.447], [8.168, 8.371, 5.035], [1.048, 1.752, 9.21], [1.78, 9.858, 11.72], [10.414, 8.015, 9.471], [4.19, 2.051, 7.586], [7.878, 3.098, 5.57], [7.68, 10.435, 18.859], [2.518, 9.658, 16.94], [7.344, 3.491, 15.783], [9.3, 6.333, 17.82], [0.848, 4.899, 23.81], [4.449, 5.353, 16.099], [4.35, 4.9, 23.81], [0.849, 10.148, 23.811], [9.601, 2.49, 21.801], [4.38, 1.473, 20.044], [8.157, 3.73, 19.339], [7.85, 10.147, 23.81], [9.106, 7.803, 16.286], [4.59, 5.489, 18.074], [6.268, 7.764, 19.737], [4.351, 10.148, 23.81], [2.522, 7.564, 19.619], [6.1, 10.465, 21.991], [6.098, 2.492, 21.801], [9.601, 10.465, 21.99], [9.495, 0.832, 18.471], [8.048, 8.58, 14.667], [9.742, 2.566, 19.584], [2.599, 8.998, 23.381], [4.346, 7.708, 23.748], [1.645, 3.796, 15.183], [9.601, 3.748, 23.383], [2.059, 1.842, 17.817], [4.35, 6.333, 22.28], [7.852, 4.898, 23.811], [7.852, 7.706, 23.751], [4.351, 2.458, 23.758], [0.763, 2.285, 16.09], [2.599, 5.217, 21.992], [4.383, 6.741, 20.076], [6.473, 1.579, 18.061], [9.601, 5.212, 21.988], [6.1, 3.748, 23.384], [9.601, 8.997, 23.382], [7.73, 1.392, 20.258], [0.85, 7.706, 23.755], [4.351, 1.086, 22.285], [2.594, 7.744, 21.797], [0.858, 3.751, 19.692], [0.851, 2.457, 23.756], [2.749, 6.474, 17.935], [8.174, 4.574, 17.357], [0.937, 10.368, 18.328], [2.602, 2.495, 21.803], [2.514, 9.472, 19.367], [9.522, 7.345, 19.62], [2.6, 3.75, 23.385], [0.951, 1.156, 20.122], [0.831, 6.658, 20.189], [2.498, 2.716, 19.711], [6.101, 5.215, 21.993], [6.101, 7.741, 21.799], [6.131, 2.861, 19.569], [7.757, 6.406, 20.152], [0.205, 10.734, 16.328], [9.802, 3.256, 17.29], [7.851, 1.083, 22.283], [0.849, 6.335, 22.281], [5.866, 7.031, 17.912], [-0.034, 8.622, 18.371], [7.85, 2.456, 23.753], [0.851, 1.085, 22.284], [9.775, 2.398, 14.622], [7.852, 6.332, 22.281], [9.603, 7.74, 21.799], [6.1, 8.998, 23.381], [2.601, 10.469, 21.994], [7.78, 6.194, 15.858], [8.065, 9.119, 12.791], [7.698, 1.183, 15.853], [4.268, 10.936, 17.827], [3.147, 8.216, 14.638], [2.13, 5.995, 15.64], [0.42, 7.997, 15.368], [4.18, 3.848, 19.31], [8.004, 9.258, 17.125], [1.394, 7.257, 11.428], [0.237, 1.096, 12.58], [5.787, 9.523, 18.909], [5.698, 10.553, 15.908], [8.089, 8.855, 19.932], [6.266, 4.361, 18.093], [3.236, 5.809, 13.526], [1.65, 9.686, 15.194], [5.833, 8.347, 15.916], [6.197, 4.984, 14.487], [1.969, 1.107, 14.639], [2.06, 2.793, 12.797]]}, "run_times": ["melt and quench of 2 cells with the learned potential PET-MAD, 64 runs (165 atoms): 2,073 to 5,273 s each on 4 vCPUs (AMD EPYC, Intel Xeon).", "r²SCAN relaxation, 128 runs (165 atoms): 131 to 2,076 s each on 16 vCPUs (AMD EPYC, Intel Xeon).", "HSE06 single point, 4 runs (165 atoms): 405 to 463 s each on 16 vCPUs (AMD EPYC)."]}